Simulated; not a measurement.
{"formula": "AgBSe2", "space_group": "C2/c", "property": "relaxed structure and formation energy", "method": {"name": "r²SCAN+rVV10", "program": "dft", "known_error": "On layered crystals in our tests, it missed measured formation enthalpies by 0.08 eV per atom and volumes by 1.9% on average. Its competing phases and elements may have used one too. Put on one zero, their energies agreed within 0.13 meV per atom in nine of ten, but about one magnetic run in fifty ended in another state."}, "notes": ["The hull is built from a list of measured and predicted phases of these elements, in the same method. Most of those were relaxed by a learned potential and then loosely by DFT, which in a few left the potential's cell as it was.", "In our tests the cohesive energies of 22 transition metals missed by 0.4 eV per atom on average, and a compound carries its elements' errors in proportion.", "The formation energy is relative to fcc Ag, α-rhombohedral B and trigonal Se.", "r²SCAN+rVV10 puts Cu's and Ag's filled d levels too high, so such a compound's gap is typically 0.6 to 1.1 eV too narrow, and can close."], "caution": "Some of these results are doubtful; see the notes after them.", "structure": {"cell": {"a": 8.264, "b": 8.425, "c": 5.49, "beta": 124.55}, "sites": [["Ag", "4e", 0, 0.0447, 0.25], ["B", "4e", 0, 0.492, 0.25], ["Se", "8f", 0.16, 0.3693, 0.6454]], "relaxed_in": "r²SCAN+rVV10", "before_relaxation": {"source": "a calculated one from the Alexandria database", "space_group": "C2/c", "cell": {"a": 7.764, "b": 10.545, "c": 5.575, "beta": 115.08}, "sites": [["Ag", "4e", 0, 0.0646, 0.25], ["B", "4e", 0, 0.4964, 0.25], ["Se", "8f", 0.1475, 0.392, 0.5916]]}}, "values": {"formation_energy_eV_per_atom": -0.086, "energy_above_hull_meV_per_atom": 86, "cohesive_energy_eV_per_atom": 3.8, "band_gap_eV": 1.37, "gap_is_direct": false, "least_direct_gap_eV": 1.72, "density_g_per_cm3": 5.84, "volume_Å3_per_atom": 19.68, "magnetic_order": "none", "dimensions_of_bonding": 2, "is_polar": false, "nearest_neighbours_Å": {"B–Se": 2.07, "Ag–Se": 2.63}, "neighbours": {"Ag": "6 Se (2 at 2.63, 2 at 3.24 and 2 at 3.27 Å) and 2 Ag at 2.85 Å [2 more Se at 3.89 Å]", "B": "4 Se at 2.07 Å", "Se": "2 B at 2.07 Å (83° apart) and 3 Ag (1 at 2.63, 1 at 3.24 and 1 at 3.27 Å)"}, "shortest_distances_of_other_pairs_Å": {"Ag–B": 3.44}, "lowest_mixture_of_other_formulas": [{"formula": "BSe", "space_group": "C2/m", "share_of_atoms": 0.5, "formation_energy_eV_per_atom": -0.238, "structure_is_from": "our own calculations"}, {"formula": "AgSe2", "space_group": "Pa-3", "share_of_atoms": 0.25, "formation_energy_eV_per_atom": -0.088, "structure_is_by_analogy": true}, {"formula": "Ag2Se", "space_group": "P2_12_12_1", "share_of_atoms": 0.25, "formation_energy_eV_per_atom": -0.125, "structure_is_from": "the Materials Project"}], "energy_above_that_mixture_meV_per_atom": 86}, "notes_on_the_results": {"notes": ["A learned potential took the relaxation's first steps, and DFT finished it. Its relaxation looked for no distortion of lower symmetry, except any that an order of spins or orbitals brings. A separate calculation of its harmonic phonons, in the same method, gave an imaginary mode. That may mean that the crystal would distort at 0 K. These values are for the structure as given.", "The crystal's relaxation moved far from the starting structure.", "Through its 6 Se, Ag shares edges with 4 Ag and 3 B, and corners with 4 Ag (Ag–Se–Ag 148°) and 6 B. Through its 4 Se, B shares edges with 3 Ag and 2 B, and corners with 6 Ag.", "The strongest bonds, judged by their lengths, form layers, and the shortest contact between those is Ag–Se at 3.27 Å. The longer bonds between the layers would make it count as three-dimensional if all were about 0.1 Å shorter, so calling it layered says little about how firmly the layers hold.", "Another structure of this formula, one built by analogy with a form of CuBSe₂, in space group I-42d, lies 41 meV per atom below the crystal. That structure has a formation energy of −0.127 eV per atom and 18.8 Å³ per atom, and is listed with 8 atoms in its primitive cell. On its own mesh of k-points, that structure's gap is 2.0 eV in r²SCAN+rVV10.", "No moments survive from a start with parallel spins.", "The band gap is indirect, from a point near k = (0.5, 0, 0.13) to a point near k = (0.27, 1, −0.27). The least direct gap lies at a point near k = (0.56, 0, 0.2). Here k is in the reciprocal axes of the conventional cell."]}, "run_times": {"relaxation_and_ground_state": ["The learned potential PET-MAD, first guess at the structure, which DFT may not use (8 atoms): 12 s on 4 vCPUs (AMD EPYC).", "r²SCAN+rVV10 single point (8 atoms, 60 k-points, spin-polarised): 11 s on 4 vCPUs (AMD EPYC).", "r²SCAN+rVV10 relaxation, 2 runs (8 atoms, 60 k-points): 9 s (2 steps) and 17 s (11 steps) on 4 vCPUs (AMD EPYC).", "r²SCAN+rVV10 relaxation (8 atoms, 252 k-points, 7 steps): 16 s on 16 vCPUs (AMD EPYC).", "r²SCAN+rVV10 single point with band energies (8 atoms, 60 k-points, bands at 131 k-points): 5 s on 16 vCPUs (Intel Xeon).", "r²SCAN+rVV10 single point with band energies, 2 runs (8 atoms, 60 k-points): 8 s (bands at 40 k-points) and 8 s (bands at 10 k-points) on 4 vCPUs (AMD EPYC).", "Together these used 9.9 vCPU-minutes."]}}